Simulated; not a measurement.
{"subject": "A step of wet etching: the Si–Ge bond of Si(OH)₃–GeH₃, attacked in water by H₂O₂ with F⁻, as an oxidant, with 3 further water molecules", "context": "The cluster is a free molecule that stands for one site of SiGe, with no lattice to hold it. The etchant is met in buffered HF with H₂O₂. Clusters and etchants are crossed systematically, so this needn't be a workable etch, and one step's rate isn't a film's etch rate.", "cluster_smiles": "O[Si:1](O)(O)[GeH3:2]", "etchant_smiles": "[OH:3][OH:4].[F-]", "numbered_atoms": "1 is the centre, 2 leaves it, and 3 or an atom like it attacks, and parts from 4. Protons on N, O, S and halogens are free to move, so the names are of the starting forms.", "total_charge": -1, "method": {"search": "A learned potential (OrbMol-v2), with a correction for the solvent that we fitted to DFT, searched at random for the complexes, intermediates and saddles, with protons passing directly or by way of the other molecules. It kept only paths on which the named etchant breaks the named bond, though a water may bind the centre too, and which leave the cluster's other bonds whole. So an attack by another of the molecules, on another bond or on a capping group may be faster. Most of that search ran on a quicker network that we taught to copy the potential, which then refined the lowest. A further search sought only a 1,2-shift, in which the oxidant's O binds one end of the bond, and the other end moves on to it as the oxidant splits. All structures are closed shells, so no path by way of radicals, or of the solid's own electrons and holes, was searched.", "structures_and_vibrations": "B3LYP-D4 in PySCF, in a C-PCM continuum of water with SMD's radii (but at least 2 Å for metals), then converged the lowest candidates, followed each saddle downhill to both its ends by relaxations in short steps, and gave the vibrations, by differences of its forces. Its basis is def2-SVP on H to F, and def2-TZVP on heavier atoms without the main groups' f functions, with diffuse functions on N, chalcogens and halogens. Every structure, vibration and energy here is from DFT or beyond. ", "energies": "Final energies are single points by PySCF, in the def2-TZVPD basis with density fitting, in SMD's continuum of water at 25 °C, with SMD18's radii for Br and I and at least 2 Å for each metal. Elements past Kr have def2's scalar-relativistic core potentials, and there is no other relativity, no spin–orbit coupling and no counterpoise correction. The second continuum is C-PCM, with 1.2 times the van der Waals radii (1.32 Å for H, and at least 2.4 Å for metals) and no surface tensions. The values in a vacuum are on the same structures. There most ions with two or more negative charges don't bind their last electrons, which only the basis holds in. CCSD(T) is a composite estimate of its basis limit in a vacuum, with ωB97M-V's solvation energy added: Hartree–Fock in quadruple zeta, MP2's correlation extrapolated from triple and quadruple zeta (both by PySCF), and Psi4's DLPNO-CCSD(T) less its local MP2 in triple zeta, with its normal cut-offs, but for a tight one on pairs and looser ones on triples. The bases are jun-cc-pV(n+d)Z for H, B to F and Al to Cl, cc-pwCVnZ for the d block, and aug-cc-pwCVnZ less its highest diffuse shell for the heavier p block, with core potentials from Cu on. The d block's outer cores and the heavier p block's d shells are correlated, and other cores are frozen. On 14 small reactions of ours, the local approximation was 0.014 eV (0.6% of their mean size) from canonical CCSD(T) on average, and at most 0.04 eV (3%), and bound every complex a little too weakly.", "charges_and_bond_orders": "Charges, Wiberg's bond orders (both in intrinsic atomic orbitals) and frontier levels are ωB97M-V's in SMD. Atoms are numbered by their lines in that point's own structure, and angles are in degrees.", "free_energies": "A free energy adds to each method's energy the zero-point and thermal terms of a rigid rotor and harmonic oscillator, with Grimme's free-rotor entropy for soft modes, at 1 mol/L. Each state is the lowest arrangement that was found for it, with no symmetry number or entropy of conformers, so values are for one bond. Changes of conformer and of hydrogen bonds, the moves of protons away from an intermediate's centre or within the reactants' and products' complexes, and a metal's uptake of water are all taken to be fast.", "barriers_and_rates": "The barrier is the largest rise in free energy along the path, from the separate reactants, their complex, or any intermediate that is reached before that rise's top. B3LYP-D4, with estimated thermal terms, judges which minima off the path are so reached. But where such a minimum seemed deep enough to raise the barrier, and its way in lay within about 30 kJ/mol of that top, ωB97M-V at 25 °C settles it for all methods. Every method's barrier is along the path that is lowest by ωB97M-V, which needn't be its own lowest. Rates are Eyring's, with no tunnelling or recrossing. The continuum is that of pure water at 25 °C at every temperature, which is a rough stand-in for a hot or concentrated bath, and its own entropy is counted in the energy. Bringing molecules together costs a gas's entropy here, so a barrier from the separate reactants probably grows too fast with temperature, by roughly 15 kJ/mol in 100 K, and these rates give no reliable activation energy."}, "known_errors": "These calculations missed their check against measurements, in every method. On 31 measured rates of molecules in water, ωB97M-V's barriers are 13 kJ/mol (17%) off on average, which is over a hundredfold in rate. It orders 49 of 53 clearly different pairs of molecules' rates rightly, but its differences are about as far off as the measured ones are large. Against 19 etch rates of Si, Ge and their compounds, each taken as one site's barrier, it's 27 kJ/mol (30%) off, and orders only 16 of 21 clear pairs rightly, so it doesn't predict selectivities. Its 22 activation energies are 30 kJ/mol (51%) too low on average. No molecule tested an oxidation, fluoride's attack on Si, or any bond of Si or Ge but Si–O, and nothing tested HfO₂, ZrO₂, a low-k film or any III–V compound but AlN. For bonds of Ge, ωB97M-V rightly makes SiGe slower than Si in TMAH, but with a barrier 40 kJ/mol (46%) too high. That of Ge in H₂O₂ is 57 (83%) too high, which wrongly makes it slower than Si there, though it really etches far faster. In our oxidations by peroxides, ωB97M-V is on average 14 kJ/mol (about 12% of the barrier) above CCSD(T) at 100 highest saddles whose O–O is over 1.7 Å, by up to 49, but on average level with it at 292 shorter ones. So a barrier with a long O–O is probably too high, and its choice between two mechanisms with unlike O–O lengths is unreliable. The products' complex is the lowest oxidised form that was found, which may lie further steps beyond the last saddle. In our own tests, three new searches in place of the one, with an earlier and less thorough way of following them up, moved 102 barriers by 4 kJ/mol (6%) on average, 13 of them by over 10, and by at most 26. Converging and vibrating the structures again in a triple-zeta basis on every atom moved 21 smaller cases' barriers by 1.2 kJ/mol (1.4%) on average, and by at most 4. The forces leave out the grid's response. Adding it, on a finer grid, moved 34 structures' free energies by 0.3 kJ/mol on average (0.4% of a typical barrier), and by at most 3.", "separate_reactants": {"about": "The zero of every level is the cluster alone at 1 mol/L, and the etchant together with its waters at 1 mol/L, each in the continuum. That leaves out the coming together of F⁻ and H₂O₂ from a dilute bath, whose free energy is −6 kJ/mol by ωB97M-V at 1 mol/L, from three waters round each. The etchant's waters are arranged as in a further search, for forms with fewer hydrogen bonds, whose softer vibrations lower the free energy. ", "cluster": {"centre": "Si2", "centre's_charge": 1.61, "centre's_neighbours": [{"atoms": "Si2–Ge5", "group": "GeH₃, which leaves", "length_ang": 2.386, "bond_order": 0.88, "charge": 0.12}, {"atoms": "Si2–O1", "group": "OH", "length_ang": 1.647, "bond_order": 0.74, "charge": -0.92, "hydrogen_bonds_accepted": 0, "angle_from_the_leaving_atom": 112}, {"atoms": "Si2–O3", "group": "OH", "length_ang": 1.647, "bond_order": 0.74, "charge": -0.92, "hydrogen_bonds_accepted": 0, "angle_from_the_leaving_atom": 112}, {"atoms": "Si2–O4", "group": "OH", "length_ang": 1.647, "bond_order": 0.74, "charge": -0.92, "hydrogen_bonds_accepted": 0, "angle_from_the_leaving_atom": 112}], "highest_filled_eV": -9.786, "lowest_empty_eV": 0.733}, "etchant_with_its_waters": {"molecules": "H₂O₂ + F⁻ + 3 H₂O", "highest_filled_eV": -10.671, "imaginary_modes_counted_as_real_per_cm": ["10i"]}}, "mechanism": "oxidation in several steps", "lowest_path_found": [{"point": "the reactants' complex", "molecules": "GeSiH₆O₃ + H₂O₂ + F⁻ + 3 H₂O", "free_energy_at_25_C_kJ_per_mol": {"ωB97M-V": 20.0, "PBE0-D3(BJ)": 11.4, "r²SCAN-D4": 8.3, "LC-ωPBE-D3(BJ)": 23.1, "ωB97M-V in C-PCM": 7.6}, "energy_without_thermal_terms_by_ωB97M-V_kJ_per_mol": -65.9, "centre": "Si2", "centre's_charge": 1.55, "centre's_neighbours": [{"atoms": "Si2–Ge5", "group": "GeH₃, which leaves", "length_ang": 2.38, "bond_order": 0.9, "charge": 0.14}, {"atoms": "Si2–O1", "group": "OH", "length_ang": 1.638, "bond_order": 0.78, "charge": -0.95, "hydrogen_bonds_accepted": 0, "angle_from_the_leaving_atom": 108}, {"atoms": "Si2–O3", "group": "OH", "length_ang": 1.66, "bond_order": 0.71, "charge": -0.91, "hydrogen_bonds_accepted": 1, "angle_from_the_leaving_atom": 112}, {"atoms": "Si2–O4", "group": "OH", "length_ang": 1.638, "bond_order": 0.78, "charge": -0.94, "hydrogen_bonds_accepted": 0, "angle_from_the_leaving_atom": 108}]}, {"point": "saddle 1", "what": "Between the two ends of its descents, Si2–F8 forms.", "unstable_mode_per_cm": "129i", "that_mode_mostly_changes": ["Si2–F8"], "free_energy_at_25_C_kJ_per_mol": {"ωB97M-V": 43.1, "PBE0-D3(BJ)": 47.3, "r²SCAN-D4": 41.4, "LC-ωPBE-D3(BJ)": 50.6, "ωB97M-V in C-PCM": 37.9}, "energy_without_thermal_terms_by_ωB97M-V_kJ_per_mol": -38.4, "centre": "Si2", "centre's_charge": 1.56, "centre's_neighbours": [{"atoms": "Si2–Ge5", "group": "GeH₃, which leaves", "length_ang": 2.376, "bond_order": 0.88, "charge": 0.14}, {"atoms": "Si2–O1", "group": "OH", "length_ang": 1.696, "bond_order": 0.65, "charge": -0.89, "hydrogen_bonds_accepted": 1, "angle_from_the_leaving_atom": 100}, {"atoms": "Si2–O3", "group": "OH", "length_ang": 1.666, "bond_order": 0.71, "charge": -0.88, "hydrogen_bonds_accepted": 1, "angle_from_the_leaving_atom": 117}, {"atoms": "Si2–O4", "group": "OH", "length_ang": 1.662, "bond_order": 0.73, "charge": -0.91, "hydrogen_bonds_accepted": 0, "angle_from_the_leaving_atom": 120}, {"atoms": "Si2–F8", "group": "F", "length_ang": 2.253, "bond_order": 0.19, "charge": -0.67, "hydrogen_bonds_accepted": 2, "angle_from_the_leaving_atom": 78}]}, {"point": "intermediate 1", "what": "an adduct", "molecules": "GeSiH₆O₃F⁻ + H₂O₂ + 3 H₂O", "free_energy_at_25_C_kJ_per_mol": {"ωB97M-V": 33.0, "PBE0-D3(BJ)": 35.7, "r²SCAN-D4": 29.1, "LC-ωPBE-D3(BJ)": 43.2, "ωB97M-V in C-PCM": 24.1}, "energy_without_thermal_terms_by_ωB97M-V_kJ_per_mol": -60.0, "centre": "Si2", "centre's_charge": 1.61, "centre's_neighbours": [{"atoms": "Si2–Ge5", "group": "GeH₃, which leaves", "length_ang": 2.407, "bond_order": 0.82, "charge": 0.08}, {"atoms": "Si2–O1", "group": "OH", "length_ang": 1.759, "bond_order": 0.56, "charge": -0.91, "hydrogen_bonds_accepted": 1, "angle_from_the_leaving_atom": 91}, {"atoms": "Si2–O3", "group": "OH", "length_ang": 1.691, "bond_order": 0.67, "charge": -0.88, "hydrogen_bonds_accepted": 1, "angle_from_the_leaving_atom": 121}, {"atoms": "Si2–O4", "group": "OH", "length_ang": 1.689, "bond_order": 0.7, "charge": -0.92, "hydrogen_bonds_accepted": 0, "angle_from_the_leaving_atom": 122}, {"atoms": "Si2–F8", "group": "F", "length_ang": 1.776, "bond_order": 0.44, "charge": -0.67, "hydrogen_bonds_accepted": 0, "angle_from_the_leaving_atom": 85}]}, {"point": "saddle 2", "what": "Between the two ends of its descents, Si2–Ge5 breaks.", "unstable_mode_per_cm": "109i", "that_mode_mostly_changes": ["Si2–Ge5"], "free_energy_at_25_C_kJ_per_mol": {"ωB97M-V": 44.2, "PBE0-D3(BJ)": 46.8, "r²SCAN-D4": 38.3, "LC-ωPBE-D3(BJ)": 71.2, "ωB97M-V in C-PCM": 33.8}, "energy_without_thermal_terms_by_ωB97M-V_kJ_per_mol": -45.6, "centre": "Si2", "centre's_charge": 1.85, "centre's_neighbours": [{"atoms": "Si2–Ge5", "group": "GeH₃, which leaves", "length_ang": 2.977, "bond_order": 0.36, "charge": -0.27}, {"atoms": "Si2–O1", "group": "OH", "length_ang": 1.655, "bond_order": 0.74, "charge": -0.9, "hydrogen_bonds_accepted": 0, "angle_from_the_leaving_atom": 84}, {"atoms": "Si2–O3", "group": "OH", "length_ang": 1.649, "bond_order": 0.73, "charge": -0.89, "hydrogen_bonds_accepted": 1, "angle_from_the_leaving_atom": 90}, {"atoms": "Si2–O4", "group": "OH", "length_ang": 1.668, "bond_order": 0.7, "charge": -0.88, "hydrogen_bonds_accepted": 1, "angle_from_the_leaving_atom": 84}, {"atoms": "Si2–F8", "group": "F", "length_ang": 1.654, "bond_order": 0.54, "charge": -0.63, "hydrogen_bonds_accepted": 0, "angle_from_the_leaving_atom": 175}]}, {"point": "intermediate 2", "what": "an intermediate with the bond broken and a new group on the centre", "molecules": "SiH₃O₃F + H₂O₂ + GeH₃⁻ + 3 H₂O", "free_energy_at_25_C_kJ_per_mol": {"ωB97M-V": 12.6, "PBE0-D3(BJ)": 11.6, "r²SCAN-D4": 2.8, "LC-ωPBE-D3(BJ)": 41.8, "ωB97M-V in C-PCM": 0.1}, "energy_without_thermal_terms_by_ωB97M-V_kJ_per_mol": -69.0, "centre": "Si2", "centre's_charge": 2.0, "centre's_neighbours": [{"atoms": "Si2–Ge5", "group": "GeH₃, which leaves", "length_ang": 4.527, "bond_order": 0, "charge": -0.36}, {"atoms": "Si2–O1", "group": "OH", "length_ang": 1.615, "bond_order": 0.8, "charge": -0.94, "hydrogen_bonds_accepted": 0, "angle_from_the_leaving_atom": 76}, {"atoms": "Si2–O3", "group": "OH", "length_ang": 1.626, "bond_order": 0.77, "charge": -0.91, "hydrogen_bonds_accepted": 0, "angle_from_the_leaving_atom": 49}, {"atoms": "Si2–O4", "group": "OH", "length_ang": 1.626, "bond_order": 0.76, "charge": -0.91, "hydrogen_bonds_accepted": 1, "angle_from_the_leaving_atom": 104}, {"atoms": "Si2–F8", "group": "F", "length_ang": 1.609, "bond_order": 0.61, "charge": -0.59, "hydrogen_bonds_accepted": 0, "angle_from_the_leaving_atom": 144}], "imaginary_modes_counted_as_real_per_cm": ["8i"]}, {"point": "saddle 3", "what": "Between the two ends of its descents, Ge5–O7 forms, O6–O7 breaks and H14 moves from O4 to O6.", "unstable_mode_per_cm": "498i", "that_mode_mostly_changes": ["O6–O7", "Ge5–O7"], "free_energy_at_25_C_kJ_per_mol": {"ωB97M-V": 61.8, "PBE0-D3(BJ)": 59.1, "r²SCAN-D4": 24.2, "LC-ωPBE-D3(BJ)": 107.3, "ωB97M-V in C-PCM": 49.6}, "energy_without_thermal_terms_by_ωB97M-V_kJ_per_mol": -11.5, "centre": "Si2", "centre's_charge": 1.99, "centre's_neighbours": [{"atoms": "Si2–Ge5", "group": "GeH₃, which leaves", "length_ang": 4.391, "bond_order": 0, "charge": -0.32}, {"atoms": "Si2–O1", "group": "OH", "length_ang": 1.627, "bond_order": 0.76, "charge": -0.92, "hydrogen_bonds_accepted": 1, "angle_from_the_leaving_atom": 76}, {"atoms": "Si2–O3", "group": "OH", "length_ang": 1.627, "bond_order": 0.77, "charge": -0.92, "hydrogen_bonds_accepted": 0, "angle_from_the_leaving_atom": 44}, {"atoms": "Si2–O4", "group": "OH", "length_ang": 1.619, "bond_order": 0.79, "charge": -0.94, "hydrogen_bonds_accepted": 0, "angle_from_the_leaving_atom": 110}, {"atoms": "Si2–F8", "group": "F", "length_ang": 1.612, "bond_order": 0.61, "charge": -0.59, "hydrogen_bonds_accepted": 0, "angle_from_the_leaving_atom": 141}], "other_changing_bonds": [{"atoms": "Ge5–O7", "length_ang": 2.827, "bond_order": 0.13}, {"atoms": "O6–O7", "length_ang": 1.608, "bond_order": 0.87}], "other_imaginary_modes_counted_as_real_per_cm": ["25i"]}, {"point": "the products' complex", "molecules": "GeSiH₆O₄ + F⁻ + 4 H₂O", "free_energy_at_25_C_kJ_per_mol": {"ωB97M-V": -458.3, "PBE0-D3(BJ)": -442.7, "r²SCAN-D4": -457.8, "LC-ωPBE-D3(BJ)": -447.1, "ωB97M-V in C-PCM": -462.1}, "energy_without_thermal_terms_by_ωB97M-V_kJ_per_mol": -541.4, "centre": "Si2", "centre's_charge": 1.92, "centre's_neighbours": [{"atoms": "Si2–Ge5", "group": "GeH₃(O), which leaves", "length_ang": 3.164, "bond_order": 0, "charge": 0.84}, {"atoms": "Si2–O1", "group": "OH", "length_ang": 1.642, "bond_order": 0.74, "charge": -0.95, "hydrogen_bonds_accepted": 0}, {"atoms": "Si2–O3", "group": "OH", "length_ang": 1.639, "bond_order": 0.75, "charge": -0.94, "hydrogen_bonds_accepted": 0}, {"atoms": "Si2–O4", "group": "OH", "length_ang": 1.648, "bond_order": 0.72, "charge": -0.92, "hydrogen_bonds_accepted": 1}, {"atoms": "Si2–O7", "group": "O(Ge)", "length_ang": 1.615, "bond_order": 0.78, "charge": -0.99, "hydrogen_bonds_accepted": 0}], "imaginary_modes_counted_as_real_per_cm": ["12i"]}], "barrier": {"at_25_C_kJ_per_mol": {"ωB97M-V": 61.8, "PBE0-D3(BJ)": 59.1, "r²SCAN-D4": 41.4, "LC-ωPBE-D3(BJ)": 107.3, "ωB97M-V in C-PCM": 49.6}, "range_over_the_methods_kJ_per_mol": 65.9, "that_range_as_percent_of_ωB97M-V's_barrier": 107, "by_ωB97M-V_it_runs": "from the separate reactants to saddle 3", "its_parts_by_ωB97M-V_kJ_per_mol": {"energy_in_a_vacuum": -79.4, "the_continuum": 67.9, "zero_point_energy": 7.6, "thermal_enthalpy": -6.1, "minus_T_times_entropy": 71.8}, "the_same_rise_by_the_structures'_B3LYP-D4_kJ_per_mol": 58.8}, "rates": [{"celsius": 25, "barrier_by_ωB97M-V_kJ_per_mol": 61.8, "log10_of_the_rate_per_second_with_1_mol_per_L_of_etchant_with_its_parts_together": {"ωB97M-V": 2.0, "PBE0-D3(BJ)": 2.4, "r²SCAN-D4": 5.5, "LC-ωPBE-D3(BJ)": -6.0, "ωB97M-V in C-PCM": 4.1}}, {"celsius": 80, "barrier_by_ωB97M-V_kJ_per_mol": 74.7, "log10_of_the_rate_per_second_with_1_mol_per_L_of_etchant_with_its_parts_together": {"ωB97M-V": 1.8, "PBE0-D3(BJ)": 2.2, "r²SCAN-D4": 4.9, "LC-ωPBE-D3(BJ)": -4.9, "ωB97M-V in C-PCM": 3.6}}], "another_path": {"mechanism": "oxidation in several steps", "points": ["the reactants' complex", {"point": "saddle 4", "what": "Between the two ends of its descents, Si2–O7 forms, H19 moves from O7 to O10 and H22 moves from O10 to F8.", "unstable_mode_per_cm": "517i", "that_mode_mostly_changes": ["O7–H19", "O10–H19"], "free_energy_at_25_C_kJ_per_mol": {"ωB97M-V": 79.4, "PBE0-D3(BJ)": 73.9, "r²SCAN-D4": 60.6, "LC-ωPBE-D3(BJ)": 84.8, "ωB97M-V in C-PCM": 69.4}, "energy_without_thermal_terms_by_ωB97M-V_kJ_per_mol": -6.0, "centre": "Si2", "centre's_charge": 1.54, "centre's_neighbours": [{"atoms": "Si2–Ge5", "group": "GeH₃, which leaves", "length_ang": 2.4, "bond_order": 0.85, "charge": 0.11}, {"atoms": "Si2–O1", "group": "OH", "length_ang": 1.677, "bond_order": 0.69, "charge": -0.91, "hydrogen_bonds_accepted": 1, "angle_from_the_leaving_atom": 119}, {"atoms": "Si2–O3", "group": "OH", "length_ang": 1.705, "bond_order": 0.65, "charge": -0.95, "hydrogen_bonds_accepted": 0, "angle_from_the_leaving_atom": 92}, {"atoms": "Si2–O4", "group": "OH", "length_ang": 1.669, "bond_order": 0.73, "charge": -0.92, "hydrogen_bonds_accepted": 0, "angle_from_the_leaving_atom": 124}, {"atoms": "Si2–O7", "group": "O(O)", "length_ang": 2.12, "bond_order": 0.3, "charge": -0.49, "hydrogen_bonds_accepted": 1, "angle_from_the_leaving_atom": 80}], "other_changing_bonds": [{"atoms": "O7–H19", "length_ang": 1.274, "bond_order": 0.37}, {"atoms": "F8–H22", "length_ang": 1.386, "bond_order": 0.23}, {"atoms": "O10–H19", "length_ang": 1.159, "bond_order": 0.48}, {"atoms": "O10–H22", "length_ang": 1.051, "bond_order": 0.61}]}, {"point": "intermediate 3", "what": "an adduct", "molecules": "GeSiH₇O₅⁻ + HF + 3 H₂O", "free_energy_at_25_C_kJ_per_mol": {"ωB97M-V": 66.4, "PBE0-D3(BJ)": 64.8, "r²SCAN-D4": 51.8, "LC-ωPBE-D3(BJ)": 77.5, "ωB97M-V in C-PCM": 57.6}, "energy_without_thermal_terms_by_ωB97M-V_kJ_per_mol": -21.7, "centre": "Si2", "centre's_charge": 1.56, "centre's_neighbours": [{"atoms": "Si2–Ge5", "group": "GeH₃, which leaves", "length_ang": 2.428, "bond_order": 0.8, "charge": 0.08}, {"atoms": "Si2–O1", "group": "OH", "length_ang": 1.697, "bond_order": 0.66, "charge": -0.91, "hydrogen_bonds_accepted": 1, "angle_from_the_leaving_atom": 118}, {"atoms": "Si2–O3", "group": "OH", "length_ang": 1.733, "bond_order": 0.6, "charge": -0.96, "hydrogen_bonds_accepted": 0, "angle_from_the_leaving_atom": 87}, {"atoms": "Si2–O4", "group": "OH", "length_ang": 1.686, "bond_order": 0.7, "charge": -0.93, "hydrogen_bonds_accepted": 0, "angle_from_the_leaving_atom": 128}, {"atoms": "Si2–O7", "group": "O(O)", "length_ang": 1.876, "bond_order": 0.47, "charge": -0.55, "hydrogen_bonds_accepted": 1, "angle_from_the_leaving_atom": 82}]}, {"point": "saddle 5", "what": "Between the two ends of its descents, Ge5–O7 forms, Si2–Ge5 breaks, O6–O7 breaks, H14 moves from O4 to O6 and H23 moves from F8 to O4.", "unstable_mode_per_cm": "429i", "that_mode_mostly_changes": ["O6–O7", "Ge5–O7"], "free_energy_at_25_C_kJ_per_mol": {"ωB97M-V": 83.8, "PBE0-D3(BJ)": 67.5, "r²SCAN-D4": 36.1, "LC-ωPBE-D3(BJ)": 109.0, "ωB97M-V in C-PCM": 67.6}, "energy_without_thermal_terms_by_ωB97M-V_kJ_per_mol": 6.9, "centre": "Si2", "centre's_charge": 1.67, "centre's_neighbours": [{"atoms": "Si2–Ge5", "group": "GeH₃, which leaves", "length_ang": 2.563, "bond_order": 0.58, "charge": 0.07}, {"atoms": "Si2–O1", "group": "OH", "length_ang": 1.672, "bond_order": 0.68, "charge": -0.91, "hydrogen_bonds_accepted": 1, "angle_from_the_leaving_atom": 91}, {"atoms": "Si2–O3", "group": "OH", "length_ang": 1.679, "bond_order": 0.69, "charge": -0.92, "hydrogen_bonds_accepted": 0, "angle_from_the_leaving_atom": 95}, {"atoms": "Si2–O4", "group": "OH", "length_ang": 1.736, "bond_order": 0.57, "charge": -0.83, "hydrogen_bonds_accepted": 1, "angle_from_the_leaving_atom": 163}, {"atoms": "Si2–O7", "group": "O(O)", "length_ang": 1.702, "bond_order": 0.67, "charge": -0.59, "hydrogen_bonds_accepted": 0, "angle_from_the_leaving_atom": 71}], "other_changing_bonds": [{"atoms": "O4–H23", "length_ang": 1.311, "bond_order": 0.33}, {"atoms": "Ge5–O7", "length_ang": 2.568, "bond_order": 0.17}, {"atoms": "O6–O7", "length_ang": 1.637, "bond_order": 0.8}, {"atoms": "F8–H23", "length_ang": 1.058, "bond_order": 0.49}]}, "the products' complex"], "barrier_at_25_C_kJ_per_mol": {"ωB97M-V": 83.8, "PBE0-D3(BJ)": 73.9, "r²SCAN-D4": 60.6, "LC-ωPBE-D3(BJ)": 109.0, "ωB97M-V in C-PCM": 69.4}}, "net_reaction": {"about": "That bond's reaction with the neutral reagent, between separate molecules in the continuum with no explicit water, each at 1 mol/L but for water, which is pure. The path's own products may differ from these, as by taking up water. Against eight measured equilibria, ωB97M-V's net reactions are 28 kJ/mol (109%) too favourable for the four in which HF replaces a borate's OH, and 6 (47%) off on average for the rest.", "smiles": "OO + O[Si](O)(O)[GeH3] >> O + O[Si](O)(O)[O][GeH3]", "free_energy_at_25_C_kJ_per_mol": {"ωB97M-V": -469.8, "PBE0-D3(BJ)": -448.8, "r²SCAN-D4": -460.3, "LC-ωPBE-D3(BJ)": -463.4, "CCSD(T)": -477.1, "ωB97M-V in C-PCM": -467.1}, "energy_without_thermal_terms_by_ωB97M-V_kJ_per_mol": -487.4}, "other_saddles_or_held_points": {"about": "These are the structures' own B3LYP-D4 energies, with no thermal terms, above the reactants' complex. None is on the paths above.", "list": [{"between": ["the products' complex", "an adduct"], "is_a_saddle": true, "energy_kJ_per_mol": 80.3, "changing_bonds_ang": ["Si–Ge 2.51", "Ge–O 2.63", "O–O 1.61"]}, {"between": ["intermediate 3", "an adduct"], "is_a_saddle": true, "energy_kJ_per_mol": 95.9, "changing_bonds_ang": ["O–H 1.24", "O–H 1.19", "O–H 1.04", "O–H 1.53"]}, {"between": ["the reactants' complex", "the products' complex"], "is_a_saddle": true, "energy_kJ_per_mol": 99.2, "changing_bonds_ang": ["Si–Ge 2.57", "Ge–O 2.60", "O–O 1.70", "O–H 1.49", "F–H 0.99"]}]}, "starts_in_the_search": 13587, "series": ["Si–GeH₃, with OH or GeH₃ on the centre, in which what changes is the number of GeH₃ groups on the centre", "Si–GeH₃, with H or OH on the centre, in which what changes is the number of OH groups on the centre", "Si–GeH₃, with OH or F on the centre, in which what changes is the number of F groups on the centre", "M(OH)₃–M′H₃, in which what changes is the elements M and M′", "Si(OH)₃–GeH₃ with each etchant"], "structures_ang": {"the separate cluster": ["O -0.523 -1.989 -0.038", "Si 0.410 -0.636 0.072", "O 1.190 -0.722 1.519", "O 1.567 -0.769 -1.092", "Ge -0.868 1.366 -0.151", "H -1.134 -2.079 -0.785", "H 0.675 -0.618 2.335", "H 2.160 -0.019 -1.254", "H -1.792 1.560 1.068", "H -1.745 1.314 -1.419", "H 0.060 2.593 -0.255"], "the reactants' complex": ["O -0.391 -0.542 -1.602", "Si -1.307 -0.634 -0.247", "O -0.374 -0.268 1.076", "O -2.570 0.409 -0.239", "Ge -2.189 -2.842 -0.122", "O 0.722 2.763 0.066", "O 0.999 2.083 1.307", "F 1.543 1.128 -1.658", "O 1.860 -1.689 1.307", "O 3.335 -0.393 -0.558", "O -1.978 3.023 -0.142", "H 0.365 0.122 -1.643", "H 0.446 -0.830 1.195", "H -2.386 1.389 -0.192", "H -2.982 -3.224 -1.390", "H -1.048 -3.871 0.038", "H -3.134 -3.008 1.087", "H 1.091 2.133 -0.644", "H 0.417 1.279 1.262", "H 2.442 -1.254 0.627", "H 1.733 -2.597 0.991", "H 4.005 0.179 -0.156", "H 2.681 0.227 -0.988", "H -2.289 3.434 0.679", "H -0.991 2.984 -0.055"], "saddle 1": ["O -0.664 -0.232 2.116", "Si -0.774 0.302 0.510", "O 0.412 1.471 0.541", "O -2.328 0.887 0.545", "Ge -0.280 -1.732 -0.615", "O 2.760 0.942 1.750", "O 3.053 -0.360 1.199", "F -1.010 0.901 -1.648", "O 1.462 -1.772 2.856", "O 0.729 2.769 -1.903", "O -2.890 -0.139 -3.167", "H -0.845 0.425 2.807", "H 0.596 1.980 -0.283", "H -2.594 1.248 -0.315", "H 0.086 -2.888 0.348", "H -1.484 -2.220 -1.452", "H 0.909 -1.560 -1.584", "H 1.897 1.173 1.307", "H 2.531 -0.963 1.800", "H 1.293 -2.662 2.512", "H 0.646 -1.258 2.630", "H 1.513 2.455 -2.378", "H 0.041 2.063 -2.035", "H -2.175 0.248 -2.600", "H -2.883 -1.081 -2.941"], "intermediate 1": ["O -1.802 -0.815 1.060", "Si -1.580 0.286 -0.294", "O -0.542 1.284 0.592", "O -3.215 0.709 -0.277", "Ge -0.731 -1.494 -1.674", "O 1.150 0.555 2.477", "O 1.980 -0.412 1.801", "F -1.341 1.312 -1.725", "O 0.214 -2.388 1.820", "O 1.314 2.959 -0.613", "O 2.617 0.537 -0.715", "H -2.193 -0.405 1.847", "H -0.059 1.969 0.077", "H -3.438 1.358 -0.960", "H -0.638 -2.908 -1.041", "H -1.576 -1.676 -2.964", "H 0.701 -1.197 -2.202", "H 0.491 0.824 1.765", "H 1.395 -1.230 1.790", "H 0.336 -3.025 1.100", "H -0.568 -1.832 1.535", "H 1.851 2.135 -0.723", "H 1.157 3.279 -1.514", "H 2.095 0.001 -1.335", "H 2.383 0.173 0.173"], "saddle 2": ["O -0.506 -3.310 0.677", "Si -0.487 -1.810 -0.021", "O 0.952 -1.037 -0.242", "O -1.888 -0.916 -0.170", "Ge -0.561 -0.850 2.796", "O 1.482 0.426 -2.459", "O 0.409 0.186 -3.393", "F -0.572 -2.402 -1.563", "O 0.736 2.545 -0.833", "O -1.577 1.270 -1.921", "O 1.946 1.048 1.167", "H -0.453 -3.309 1.644", "H 1.280 -0.360 0.406", "H -2.184 -0.508 0.658", "H 0.382 0.294 3.363", "H -0.312 -1.914 3.946", "H -1.933 -0.267 3.341", "H 1.307 -0.224 -1.723", "H -0.378 0.593 -2.928", "H -0.976 1.863 -1.425", "H 1.113 1.940 -1.514", "H 1.023 3.436 -1.082", "H -1.758 0.527 -1.304", "H 1.516 1.716 0.584", "H 1.439 1.061 1.997"], "intermediate 2": ["O 0.464 -2.074 1.532", "Si -0.273 -0.733 2.051", "O -1.716 -0.400 1.379", "O 0.746 0.533 1.996", "Ge -1.702 -1.179 -2.221", "O 2.236 0.471 -0.957", "O 2.890 0.497 0.327", "F -0.640 -1.041 3.587", "O 1.266 -2.033 -1.025", "O -0.066 2.053 -1.123", "O -0.169 2.916 1.440", "H 0.801 -2.119 0.596", "H -1.785 -0.234 0.414", "H 0.402 -1.927 -1.524", "H -2.126 -0.338 -3.512", "H -2.018 0.055 -1.215", "H -3.142 -1.838 -2.005", "H 1.955 -0.481 -1.049", "H 2.128 0.531 0.963", "H -0.787 1.404 -1.229", "H 1.725 -2.787 -1.430", "H -0.216 2.703 0.469", "H 0.748 1.500 -1.060", "H 0.366 1.461 1.880", "H -1.087 3.064 1.716"], "saddle 3": ["O 1.601 1.182 -0.383", "Si 1.412 0.377 -1.784", "O 1.444 -1.238 -1.585", "O 0.158 0.975 -2.615", "Ge -0.010 -2.462 1.250", "O -2.149 0.369 -1.399", "O -1.365 -0.739 -0.536", "F 2.680 0.669 -2.737", "O -2.835 2.555 0.162", "O -0.689 1.177 1.333", "O 2.863 -0.030 1.608", "H 2.135 0.742 0.341", "H 0.843 -1.585 -0.875", "H -0.753 0.798 -2.260", "H 0.290 -4.027 1.226", "H 1.184 -2.078 2.249", "H -1.143 -2.506 2.361", "H -2.785 -0.211 -1.853", "H -1.156 -0.159 0.248", "H -3.662 2.432 0.653", "H -2.774 1.775 -0.434", "H -1.385 1.808 1.048", "H 0.096 1.394 0.791", "H 2.286 -0.791 1.825", "H 3.715 -0.428 1.366"], "the products' complex": ["O -1.629 0.388 0.627", "Si -0.634 -0.868 0.985", "O -0.191 -0.867 2.563", "O 0.705 -0.807 0.028", "Ge -2.643 -2.771 -0.548", "O 0.514 -0.791 -2.718", "O -1.431 -2.245 0.707", "F 2.035 1.381 0.344", "O 1.807 0.953 2.931", "O -0.239 2.695 0.252", "O 2.194 1.504 -2.360", "H -1.200 1.270 0.473", "H 0.521 -0.217 2.802", "H 0.515 -0.874 -1.735", "H -2.319 -2.011 -1.842", "H -2.426 -4.283 -0.671", "H -4.028 -2.415 0.012", "H -0.410 -0.609 -2.947", "H 2.191 1.497 -1.376", "H 1.497 1.769 3.353", "H 1.964 1.196 1.981", "H 0.667 2.288 0.256", "H 1.280 0.008 0.125", "H 1.608 0.756 -2.598", "H -0.350 3.052 -0.642"], "saddle 4": ["O 0.814 0.900 -0.913", "Si -0.181 -0.225 -1.659", "O -0.422 0.598 -3.132", "O 0.630 -1.544 -2.283", "Ge -2.530 -0.214 -1.171", "O 0.956 -2.197 0.371", "O -0.197 -1.340 0.145", "F 1.555 0.172 3.330", "O -0.746 2.344 0.906", "O -0.575 -0.046 2.170", "O 2.523 -0.112 1.007", "H 1.415 0.575 -0.202", "H 0.378 0.737 -3.663", "H 0.954 -2.150 -1.590", "H -2.916 -0.323 0.321", "H -3.222 1.064 -1.708", "H -3.224 -1.405 -1.881", "H 1.668 -1.545 0.617", "H -0.385 -0.689 1.224", "H -1.610 2.532 0.507", "H -0.201 1.976 0.171", "H 0.325 0.039 2.705", "H -0.750 0.864 1.804", "H 2.257 0.040 1.968", "H 3.488 -0.053 0.956"], "intermediate 3": ["O 0.844 0.841 -0.943", "Si -0.182 -0.342 -1.597", "O -0.566 0.569 -3.020", "O 0.648 -1.539 -2.447", "Ge -2.549 -0.243 -1.068", "O 1.073 -2.191 0.171", "O -0.146 -1.397 -0.046", "F 1.351 0.134 3.451", "O -0.686 2.376 0.800", "O -0.629 0.024 2.167", "O 2.570 -0.106 1.072", "H 1.435 0.553 -0.216", "H 0.195 0.741 -3.596", "H 1.050 -2.183 -1.839", "H -3.027 -0.771 0.308", "H -3.097 1.209 -1.158", "H -3.378 -1.043 -2.112", "H 1.710 -1.524 0.534", "H -0.455 -0.569 1.375", "H -1.548 2.540 0.386", "H -0.143 1.960 0.087", "H 0.429 0.078 2.880", "H -0.748 0.925 1.762", "H 2.311 0.032 2.011", "H 3.538 -0.077 1.039"], "saddle 5": ["O -0.331 0.946 0.669", "Si 0.366 -0.534 1.015", "O 1.007 -0.609 2.566", "O 1.945 -0.307 0.328", "Ge -1.903 -1.522 1.683", "O 0.988 -2.042 -1.312", "O -0.034 -1.793 -0.058", "F 3.441 1.521 0.501", "O 1.258 3.131 0.211", "O -2.105 0.829 -1.414", "O -0.654 -0.768 -3.109", "H 0.261 1.718 0.479", "H 0.363 -0.694 3.283", "H 1.991 -0.812 -0.517", "H -3.053 -1.271 0.664", "H -1.986 -3.041 2.010", "H -2.401 -0.830 2.997", "H 0.434 -1.606 -2.011", "H -0.183 -0.180 -3.719", "H 2.142 2.707 0.268", "H 1.186 3.439 -0.705", "H -1.492 0.903 -0.641", "H 2.785 0.695 0.429", "H -1.189 -0.165 -2.532", "H -2.837 0.285 -1.084"]}, "run_times": ["search by a learned potential (OrbMol-v2) plus a model of solvation, 3 runs (25 atoms): 225 to 703 s each on 32 vCPUs (AMD EPYC).", "convergence of saddles, with the descents to their ends, by B3LYP-D4 in C-PCM water, in PySCF, 8 runs (25 atoms): 363 to 1,821 s each on 8 vCPUs (AMD EPYC, Intel Xeon).", "relaxation of the lowest candidates by B3LYP-D4 in C-PCM water, in PySCF, 7 runs (25 atoms): 63 to 598 s each on 8 vCPUs (AMD EPYC, Intel Xeon).", "vibrations by B3LYP-D4 in C-PCM water, in PySCF, 10 runs (25 atoms): 663 to 1,045 s each on 16 vCPUs (AMD EPYC).", "def2-TZVPD single points in PySCF, in four functionals in SMD water, and in ωB97M-V also in C-PCM and a vacuum, 17 runs (3 to 25 atoms): 18 to 1,490 s each on 4 vCPUs (AMD EPYC, Intel Xeon).", "search by a learned potential (OrbMol-v2) plus a model of solvation, 4 runs (11 to 14 atoms): 26 to 355 s each on 16 vCPUs (AMD EPYC, Intel Xeon).", "relaxation of the lowest candidates by B3LYP-D4 in C-PCM water, in PySCF, 5 runs (3 to 14 atoms): 17 to 152 s each on 4 vCPUs (AMD EPYC).", "vibrations by B3LYP-D4 in C-PCM water, in PySCF, 5 runs (3 to 14 atoms): 7 to 251 s each on 4 vCPUs (AMD EPYC, Intel Xeon).", "search by a learned potential (OrbMol-v2) plus a model of solvation, 2 runs (3 to 4 atoms): 10 to 60 s each on 4 vCPUs (AMD EPYC)."]}